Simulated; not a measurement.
{"formula": "Ni2HfGa", "space_group": "Fm-3m", "property": "relaxed structure and ground state", "method": {"name": "optB88-vdW", "program": "VASP 6.6.1", "in_general": "The crystal is relaxed with density functional theory in VASP, a plane-wave PAW code, using optB88-vdW, a nonlocal van der Waals functional, with spin. DFT starts from a learned potential's guess (PET-MAD or PET-OMat) where that lies near the starting structure, and from the starting structure too where the guess goes far. A few collinear magnetic orders are tried wherever a moment survives, and the relaxation keeps the starting symmetry unless such an order lowers it. All this is at 0 K, for perfectly ordered crystals, without zero-point energy, spin–orbit coupling or a Hubbard U. VASP gives the energies, forces and stresses, and our own optimiser moves the atoms and the cell, with the stress corrected for the finite cutoff."}, "values": {"volume_Å3_per_atom": 13.98, "density_g_per_cm3": 10.85, "formation_energy_eV_per_atom": -0.546, "band_gap_eV": 0.0, "magnetic_order": "none"}, "structure": {"cell": {"a": 6.071}, "sites": [["Ni", "8c", 0.25, 0.25, 0.25], ["Hf", "4a", 0, 0, 0], ["Ga", "4b", 0.5, 0.5, 0.5]], "relaxed_in": "optB88-vdW", "starting_structure": "a measured one from the Crystallography Open Database", "before_relaxation": {"space_group": "Fm-3m", "cell": {"a": 6.045}, "sites": [["Ni", "8c", 0.25, 0.25, 0.25], ["Hf", "4a", 0, 0, 0], ["Ga", "4b", 0.5, 0.5, 0.5]]}}, "measured": ["Measured at an unlisted temperature: a = 6.045 Å (Materials Letters 1, 90, 1983; COD 1523077). The relaxed volume is 1.3% larger."], "notes_on_the_results": {"notes": ["Relaxed Ni₂HfGa: space group Fm-3m, 4 atoms in the primitive cell, 13.98 Å³ per atom, 10.85 g/cm³", "Neighbours: Ni has 4 Hf at 2.63 Å, 4 Ga at 2.63 Å and 6 Ni at 3.04 Å. Hf has 8 Ni at 2.63 Å and 6 Ga at 3.04 Å. Ga has 8 Ni at 2.63 Å and 6 Hf at 3.04 Å.", "Formation energy: −0.546 eV per atom, from ferromagnetic fcc Ni (space group Fm-3m), hcp Hf (space group P6_3/mmc) and α-Ga (space group Cmce).", "Magnetism: no moments. No lower state came from starting with parallel or opposed spins.", "Band gap (optB88-vdW): none, so it is a metal. The density of states at the Fermi level, averaged over about 0.1 eV, is 0.73 per eV per atom."]}, "run_times": {"this_calculation": ["VASP, optB88-vdW single point, 11 runs (light settings): from 20 s (4 atoms, 432 k-points, spin-polarised) to 2.3 min (8 atoms, 216 k-points, spin-polarised) on 16 vCPUs, summing to 10 min.", "The learned potential PET-OMat, finite-difference Hessian to precondition DFT's relaxation, 2 runs (4 atoms): 9 to 10 s each on 4 vCPUs (AMD EPYC).", "VASP, optB88-vdW relaxation, 2 runs (4 atoms): 75 s (7×7×7 k-mesh, 3 steps) and 3.4 min (2,000 k-points, 5 steps) on 16 vCPUs (AMD EPYC).", "VASP, optB88-vdW single point with band energies (4 atoms, 9×9×9 k-mesh, bands at 72 k-points): 35 s on 16 vCPUs (AMD EPYC).", "Together these used 4.1 vCPU-hours."]}}